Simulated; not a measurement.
{"formula": "HgCdF2", "space_group": "R-3m", "property": "band gap", "method": {"name": "HSE06, without phonons or spin–orbit coupling, but for the values that name the coupling", "program": "dft", "known_error": "In our tests HSE06 closed several narrow gaps, of up to 0.3 eV, and an optical one of 0.75 eV. A zero can also be false where the real crystal has a lower symmetry."}, "notes": ["The calculation keeps the crystal's symmetry, so it could miss a gap that needs orbitals or charges to order, or atoms to pair."], "caution": "The crystal's structure or ground state is in some doubt; see the notes after the results.", "structure": {"cell": {"a": 3.469, "c": 24.197}, "sites": [["Hg", "3a", 0, 0, 0], ["Cd", "3b", 0, 0, 0.5], ["F", "6c", 0, 0, 0.1256]], "relaxed_in": "r²SCAN+rVV10", "starting_structure": "a calculated one from the Alexandria database"}, "values": {"band_gap_eV": 0.0, "band_gap_with_spin_orbit_eV": 0.0}, "ground_state": {"method": "r²SCAN+rVV10", "program": "dft", "energy_above_hull_meV_per_atom": 190, "band_gap_eV": 0.0, "band_gap_with_spin_orbit_eV": 0.0, "magnetic_order": "none"}, "notes_on_the_results": {"notes": ["The valence and conduction bands overlap, by at least 0.07 eV.", "When HSE06 is made self-consistent with spin–orbit coupling, any gap is still under 0.05 eV.", "The remaining notes are on the crystal's structure and ground state.", "The crystal's strongest bonds, judged by their lengths, formed layers before its relaxation, and now form a three-dimensional network.", "The ground state's bands, in r²SCAN+rVV10, touch or overlap only slightly, and that functional can close a real gap."]}, "run_times": {"this_property": ["HSE06 single point with band energies (4 atoms, 256 k-points, bands at 3 k-points): 19 s on 16 vCPUs (Intel Xeon).", "HSE06+SOC single point with band energies (4 atoms, 256 k-points, bands at 1 k-point): 77 s on 16 vCPUs (Intel Xeon).", "Together these used 26 vCPU-minutes."]}}